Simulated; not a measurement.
{"formula": "C14H16N2O2S", "space_group": "P-1", "property": "effective masses", "method": {"name": "r²SCAN+rVV10 without spin–orbit coupling or phonons, as the bare bands' conductivity masses, averaged over each edge's carriers at 300 K", "program": "The DFT code and BoltzTraP2 26.3.1"}, "notes": ["A carrier's mass is the harmonic mean over directions.", "The distance to the next band is the least at one k-point, among the states within 0.1 eV of the edge.", "A density-of-states mass gives the effective density of states at 300 K, and can lie under the conductivity mass where a band isn't parabolic.", "Values are capped at 50 mₑ. A heavier mass is only rough, and the interpolation's noise can make it far too light.", "Coordinates of k are in the reciprocal axes of the conventional cell.", "The remaining notes are on the crystal's structure and ground state.", "In a crystal of molecules, the gap in r²SCAN+rVV10 was typically 35 to 45% narrower than by G₀W₀ in our tests."], "structure": {"cell": {"a": 7.231, "b": 9.194, "c": 10.946, "alpha": 67.81, "beta": 89.51, "gamma": 69.67}, "sites": [["C", "2i", 0.0022, 0.215, 0.0857], ["C", "2i", 0.061, 0.2033, 0.9673], ["C", "2i", 0.0962, 0.083, 0.2074], ["C", "2i", 0.1811, 0.551, 0.6944], ["C", "2i", 0.2148, 0.0594, 0.9712], ["C", "2i", 0.2507, 0.9373, 0.212], ["C", "2i", 0.3092, 0.9274, 0.093], ["C", "2i", 0.3283, 0.1858, 0.5982], ["C", "2i", 0.3238, 0.4073, 0.6685], ["C", "2i", 0.3497, 0.3477, 0.2157], ["C", "2i", 0.3538, 0.7941, 0.347], ["C", "2i", 0.3636, 0.5401, 0.3101], ["C", "2i", 0.4673, 0.2732, 0.1252], ["C", "2i", 0.4773, 0.6325, 0.3338], ["H", "2i", -0.0147, 0.3043, 0.8721], ["H", "2i", 0.0493, 0.0923, 0.2994], ["H", "2i", 0.1198, 0.6736, 0.917], ["H", "2i", 0.0306, 0.5851, 0.6491], ["H", "2i", 0.1821, 0.5124, 0.8022], ["H", "2i", 0.0865, 0.338, 0.6464], ["H", "2i", 0.197, 0.4313, 0.1694], ["H", "2i", 0.238, 0.7742, 0.409], ["H", "2i", 0.2224, 0.6613, 0.6579], ["H", "2i", 0.26, 0.0486, 0.8794], ["H", "2i", 0.3436, 0.2508, 0.3102], ["H", "2i", 0.3999, 0.1949, 0.1033], ["H", "2i", 0.3796, 0.8058, 0.8269], ["H", "2i", 0.4285, 0.8153, 0.0947], ["H", "2i", 0.4106, 0.9284, 0.4555], ["H", "2i", 0.4695, 0.3727, 0.0312], ["O", "2i", 0.1977, 0.5535, 0.3428], ["O", "2i", 0.4514, 0.4453, 0.2431], ["N", "2i", 0.2363, 0.3055, 0.6468], ["N", "2i", 0.4809, 0.8428, 0.4152], ["S", "2i", 0.1986, 0.0872, 0.5554]], "relaxed_in": "r²SCAN+rVV10", "starting_structure": "a measured one from the Crystallography Open Database"}, "values": {"electron_mass_mₑ": 5.7, "electron_masses_by_direction_mₑ": {"at 3° from b": 3.4, "at 9° from the normal to the bc plane": 4.4, "normal to the ab plane": "over 50"}, "electron_density_of_states_mass_mₑ": 5.7, "effective_density_of_conduction_states_at_300_K_per_cm3": 3.4e+20, "conduction_bottom_at": "zone-boundary point k = (0, 0, 0.5)", "distance_to_the_next_conduction_band_eV": 0.07, "hole_mass_mₑ": 14, "hole_masses_by_direction_mₑ": {"at 8° from a": 7.3, "at 11° from the normal to the ac plane": 20, "at 10° from c": 34}, "hole_density_of_states_mass_mₑ": 9.6, "effective_density_of_valence_states_at_300_K_per_cm3": 7.5e+20, "valence_top_at": "near k = (0.43, 0.53, −0.08)", "distance_to_the_next_valence_band_eV": 0.07}, "ground_state": {"method": "r²SCAN+rVV10", "program": "dft", "energy_above_hull_meV_per_atom": 163, "magnetic_order": "none"}, "notes_on_the_results": {"notes": ["Electrons, whose edge lies at the zone-boundary point k = (0, 0, 0.5): 3.40 mₑ at 3° from b, 4.40 at 9° from the normal to the bc plane and 170 normal to the ab plane, with a harmonic mean of 5.69. Their density-of-states mass, with all bands and valleys, is 5.74 mₑ. At the edge's own wavevector, the next band lies 0.24 eV higher. Among the states within 0.1 eV of the edge, that vertical distance falls to about 0.07 eV.", "The remaining notes are on the crystal's structure and ground state.", "Its volume ends 8% smaller than in the measured structure from which it began. The calculation leaves out thermal and zero-point expansion."], "on_the_method": {"known_error": "We have no test on crystals of molecules or on bands as narrow as its electrons' and holes', whose masses depend strongly on the functional, and whose real carriers often hop as small polarons."}}, "run_times": {"this_property": ["r²SCAN+rVV10 single point with band energies, 6 runs (70 atoms, 24 k-points): from 20 s (bands at 1 k-point) to 93 s (bands at 320 k-points) on 16 vCPUs (Intel Xeon), summing to 5.2 min.", "BoltzTraP2, band interpolation and Boltzmann transport (70 atoms, 7 bands, 346 irreducible k-points): 4 s on 4 vCPUs (AMD EPYC).", "Together these used 84 vCPU-minutes."]}}